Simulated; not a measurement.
{"formula": "C16H9ClO4", "space_group": "P-1", "property": "orbital make-up of the electronic states", "method": {"name": "r²SCAN+rVV10, with Löwdin's projections of the states", "program": "our DFT code", "known_error": "In our tests on 61 crystals, our DFT code and VASP agreed within 0.05 eV on a centre and 1 point on a share nine times in ten, but another choice of orbitals often changes a share by 10 to 60% of itself, and typically moves a centre by 0.1 eV, or by 0.3 for an early metal's d and 0.7 for a metal's p."}, "notes": ["Our DFT code projects the states on free atoms' orbitals, made orthogonal by Löwdin's method, and our own script averages over energy, so counts and shares are approximate.", "A shell's centre is the mean energy of the middle 80% of its filled states, over all its element's atoms, and its marks are the means around their 10% and 90% points. Its count includes its share of the bonds, so a formally empty shell has one too.", "What a shell has below the lowest energy that is counted, as in the 2s bands of N, O and F, is left out, so its count can be short.", "Energies are from the valence-band top, and states are counted down to −12 eV. A shell may have gaps between its marks, so its centre is a mean and needn't be a level. Weight in a distant band can pull a mark far out, and the centre too.", "The shares of the highest filled and the lowest empty state are means over any states that are degenerate with them. Those within 0.3 eV can differ, since a flatter band nearby can outweigh that state.", "The rest of the states lies in shells that aren't named, such as most elements' outer s, or in no orbital, as between the atoms.", "The remaining notes are on the crystal's structure and ground state.", "In a crystal of molecules, the gap in r²SCAN+rVV10 was typically 35 to 45% narrower than by G₀W₀ in our tests."], "values": {"filled_shells": {"C 2p": {"electrons_per_atom": 2.7, "centre_eV": -4.94, "lower_mark_eV": -9.9, "upper_mark_eV": -0.8}, "H 1s": {"electrons_per_atom": 0.7, "centre_eV": -5.72, "lower_mark_eV": -10.0, "upper_mark_eV": -3.1}, "O 2p": {"electrons_per_atom": 4.5, "centre_eV": -4.19, "lower_mark_eV": -8.7, "upper_mark_eV": -1.1}, "Cl 3p": {"electrons_per_atom": 5.1, "centre_eV": -3.02, "lower_mark_eV": -6.4, "upper_mark_eV": -1.2}}, "shares_within_0.3_eV_of_the_valence_band_top_percent": {"C 2p": 75, "O 2p": 21, "Cl 3p": 3, "the rest": 1}, "shares_within_0.3_eV_of_the_conduction_band_bottom_percent": {"C 2p": 80, "O 2p": 16, "the rest": 4}, "shares_of_the_highest_filled_state_percent": {"C 2p": 75, "O 2p": 24, "the rest": 1}, "shares_of_the_lowest_empty_state_percent": {"C 2p": 80, "O 2p": 16, "Cl 3p": 1, "the rest": 4}}, "structure": {"cell": {"a": 6.632, "b": 6.973, "c": 13.939, "alpha": 92.87, "beta": 93.61, "gamma": 108.43}, "sites": [["C", "2i", 0.0733, 0.1365, 0.3711], ["C", "2i", 0.0837, 0.2279, 0.4659], ["C", "2i", 0.0817, 0.4078, 0.6493], ["C", "2i", 0.1062, 0.7638, 0.4982], ["C", "2i", 0.1094, 0.6772, 0.4068], ["C", "2i", 0.1161, 0.9334, 0.6819], ["C", "2i", 0.1978, 0.9691, 0.8511], ["C", "2i", 0.2025, 0.3078, 0.921], ["C", "2i", 0.2299, 0.1195, 0.9334], ["C", "2i", 0.2278, 0.4457, -0.0009], ["C", "2i", 0.2743, 0.31, 0.525], ["C", "2i", 0.2734, 0.4013, 0.6153], ["C", "2i", 0.285, 0.0719, 0.0255], ["C", "2i", 0.2799, 0.3939, 0.0901], ["C", "2i", 0.3108, 0.2089, 0.1046], ["C", "2i", 0.3134, 0.9242, 0.6454], ["H", "2i", 0.0817, 0.4817, 0.7196], ["H", "2i", 0.1624, 0.3472, 0.85], ["H", "2i", 0.2161, 0.1194, 0.3428], ["H", "2i", 0.2094, 0.592, 0.9885], ["H", "2i", 0.2601, 0.6766, 0.3813], ["H", "2i", 0.3071, 0.9266, 0.0353], ["H", "2i", 0.357, 0.1729, 0.1756], ["H", "2i", 0.4209, 0.3011, 0.4978], ["H", "2i", 0.421, 0.4675, 0.6603], ["O", "2i", 0.1332, 0.0411, 0.7687], ["O", "2i", 0.2173, 0.803, 0.8526], ["O", "2i", 0.2963, 0.8408, 0.5527], ["O", "2i", 0.4889, 0.9856, 0.6885], ["Cl", "2i", 0.3114, 0.5703, 0.1867]], "relaxed_in": "r²SCAN+rVV10", "starting_structure": "a measured one from the Crystallography Open Database"}, "ground_state": {"method": "r²SCAN+rVV10", "program": "our DFT code", "energy_above_hull_meV_per_atom": 265, "magnetic_order": "none"}, "notes_on_the_results": {"notes": ["The remaining notes are on the crystal's structure and ground state.", "Its volume ends 7% smaller than in the measured structure from which it began. The calculation leaves out thermal and zero-point expansion."]}, "run_times": {"this_property": ["Our DFT code, r²SCAN+rVV10 single point with density of states (60 atoms, 48 k-points, 324-point k-mesh for the density of states): 3.9 min on 16 vCPUs (Intel Xeon)."]}}